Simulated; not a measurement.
{"formula": "C11H16Cl3N5Pd", "space_group": "P-1", "property": "point defect", "of": {"defect": "C vacancy", "site_is_one_of": [["C", "2i", 0.0083, 0.2031, 0.9653], ["C", "2i", 0.0507, 0.2225, 0.0675], ["C", "2i", 0.0933, 0.2885, 0.8464], ["C", "2i", 0.1764, 0.3273, 0.0528], ["C", "2i", 0.2137, 0.5765, 0.6358], ["C", "2i", 0.2132, 0.4005, 0.8312], ["C", "2i", 0.2547, 0.4183, 0.9352], ["C", "2i", 0.2668, 0.7812, 0.444], ["C", "2i", 0.3538, 0.8976, 0.1489], ["C", "2i", 0.378, 0.9776, 0.2492], ["C", "2i", 0.461, 0.9243, 0.8058]]}, "method": {"name": "HSE06 supercell at one k-point, with the atoms held where r²SCAN+rVV10 left them after a search in PBEsol, and corrected for its size", "program": "VASP 6.6.1, with our DFT code for the band gap and the permittivities, our DFT code for the search for higher spins, and pydefect 0.10.1 for the correction"}, "notes": ["Only the nearest neighbours are listed, so longer bonds may be left out.", "The remaining notes are on the crystal's structure and ground state.", "In a crystal of molecules, the gap in r²SCAN+rVV10 was typically 35 to 45% narrower than by G₀W₀ in our tests."], "caution": "Some of these results are doubtful; see the notes after them.", "values": {"host_band_gap_eV": 3.86, "stable_charges": [0, -1, -2], "transition_levels": [{"charges": "0/-1", "above_valence_band_eV": 1.39, "below_conduction_band_eV": 2.48}, {"charges": "-1/-2", "above_valence_band_eV": 3.66, "below_conduction_band_eV": 0.2}]}, "structure": {"cell": {"a": 8.2, "b": 8.446, "c": 11.504, "alpha": 79.25, "beta": 67.91, "gamma": 82.27}, "sites": [["Pd", "2i", 0.1022, 0.3167, 0.4334], ["C", "2i", 0.0083, 0.2031, 0.9653], ["C", "2i", 0.0507, 0.2225, 0.0675], ["C", "2i", 0.0933, 0.2885, 0.8464], ["C", "2i", 0.1764, 0.3273, 0.0528], ["C", "2i", 0.2137, 0.5765, 0.6358], ["C", "2i", 0.2132, 0.4005, 0.8312], ["C", "2i", 0.2547, 0.4183, 0.9352], ["C", "2i", 0.2668, 0.7812, 0.444], ["C", "2i", 0.3538, 0.8976, 0.1489], ["C", "2i", 0.378, 0.9776, 0.2492], ["C", "2i", 0.461, 0.9243, 0.8058], ["N", "2i", 0.0506, 0.5617, 0.6541], ["N", "2i", 0.1038, 0.803, 0.4496], ["N", "2i", 0.2973, 0.4944, 0.7135], ["N", "2i", 0.3174, 0.6767, 0.5346], ["N", "2i", 0.4004, 0.8562, 0.3515], ["H", "2i", -0.0138, 0.4863, 0.733], ["H", "2i", 0.088, 0.8803, 0.0228], ["H", "2i", 0.0835, 0.8863, 0.3799], ["H", "2i", 0.0711, 0.2626, 0.765], ["H", "2i", 0.2119, 0.3395, 0.1323], ["H", "2i", 0.2454, 0.8181, 0.1894], ["H", "2i", 0.2618, 0.0589, 0.2904], ["H", "2i", 0.3496, 0.5035, 0.9235], ["H", "2i", 0.3284, 0.9898, 0.0765], ["H", "2i", 0.3421, 1.0026, 0.8446], ["H", "2i", 0.4186, 0.5292, 0.7009], ["H", "2i", 0.4427, 0.6861, 0.5293], ["H", "2i", 0.4471, 0.8668, 0.733], ["H", "2i", 0.4737, 0.8241, 0.1039], ["H", "2i", 0.4732, 0.8301, 0.8817], ["H", "2i", 0.4835, 0.151, 0.6345], ["Cl", "2i", 0.0538, 0.889, 0.7851], ["Cl", "2i", 0.2847, 0.1676, 0.5342], ["Cl", "2i", 0.3294, 0.4635, 0.284]], "relaxed_in": "r²SCAN+rVV10", "starting_structure": "a measured one from the Crystallography Open Database"}, "ground_state": {"method": "r²SCAN+rVV10", "program": "our DFT code", "energy_above_hull_meV_per_atom": 199, "magnetic_order": "none"}, "notes_on_the_results": {"notes": ["Charges from +2 to −2 were calculated, in a supercell of 144 atoms whose images lie 11.0 Å apart. There, at one mean-value k-point, away from Γ, VASP relaxed 16 defect structures with PBEsol, and then, with r²SCAN+rVV10, the best at each charge that the defect held. A relaxation stops, often at its first step in the second functional, once it is predicted to gain under 4 meV more in the first or 8 meV in the second, and that gain is counted. One that runs out of steps may have up to 50 meV left. The size correction (after Kumagai and Oba) uses a static permittivity of 3.1 to 4.5 by axis. Of the eleven sites that C has, only three were calculated.", "VASP then ran HSE06 on three of the defect's structures and on the perfect cell, with the atoms held. Those are the states that were stable in r²SCAN or might become so, and the hybrid hasn't tested any other charge. The valence-band top is the perfect cell's highest level, moved by r²SCAN's step from its k-point to the true top, and the gap of 3.9 eV is HSE06's by our DFT code.", "As the Fermi level rises through the gap, the defect's charge goes from 0 to −1, then −2. (0/−1) lies 1.39 eV above the valence-band top and 2.48 eV below the conduction-band bottom. (−1/−2) lies 3.66 eV above the valence-band top and 0.20 eV below the conduction-band bottom. No positive state was found to be stable in the gap.", "At a charge of 0, one H atom nearby moves 1.1 Å towards the site, and then has 1 C at 1.08 Å, while one other H atom moves 0.8 Å towards the site, and two C have formed a bond of 1.49 Å. At a charge of −1, with one unpaired electron and 72% of the atoms' spin on three C, one H atom nearby moves 1.1 Å towards the site, and then has 1 C at 1.08 Å, while one other H atom moves 0.7 Å towards the site, and two C have formed a bond of 1.46 Å. At a charge of −2, one H atom nearby moves 1.0 Å towards the site, and then has 1 C at 1.08 Å, while one other H atom moves 0.7 Å towards the site, and two C have formed a bond of 1.41 Å.", "Where a closed shell's last filled and first empty orbitals lay close in energy and were at least partly localised, our DFT code relaxed it in r²SCAN+rVV10 both without spin and as a triplet. For the charge of 0, where they lay 0.51 eV apart, the triplet lies 0.38 eV higher than the closed shell. For the charge of −2, where they lay 0.69 eV apart, the triplet puts an electron into the conduction band, and so isn't counted as a state of the defect; its total energy is 0.87 eV higher than the closed shell's. Our DFT code then ran HSE06 on both spins, each held at its own structure in r²SCAN+rVV10. In HSE06 the triplet at 0 is 0.55 eV higher than the closed shell. The triplet at −2 was not run in HSE06. No state with opposed spins and no net moment was sought.", "At a charge of 0, HSE06 leaves a force of 0.7 eV/Å, net of any in the perfect cell, on an atom, so that state might gain up to some tenths of an eV by relaxing.", "It didn't settle on every site, so a lower one may have been missed. This method has missed carriers that trap themselves on low-spin Co in its oxides, so it may miss one on Pd here, and a level near a band edge may in truth be deeper. That near the conduction-band bottom, and at so high a charge, (−1/−2) may not lie in the gap at all, given the error of the correction for the cell's size.", "In the study in r²SCAN, the last electron at a charge of −2 is bound hardly more deeply, if at all, than one that traps itself in the perfect crystal, which gains 0.56 eV with its self-interaction avoided. So it may belong or pass to the host, and that charge may not be stable. In such a compound of Pd, HSE06's gap may be too wide as well as too narrow, and the levels' depths err with it.", "The remaining notes are on the crystal's structure and ground state.", "Its volume ends 7% smaller than in the measured structure from which it began. The calculation leaves out thermal and zero-point expansion."], "on_the_method": {"known_error": "This sort of defect wasn't checked systematically, but donors' levels deeper than 0.1 eV were 0.3 eV from measured ones on average, and anion vacancies' 0.5 eV."}}, "run_times": {"this_property": ["Our DFT code, r²SCAN single point, 2 runs (72 atoms): 17 s (18 k-points) and 48 s (72 k-points) on 16 vCPUs (Intel Xeon).", "Our DFT code, r²SCAN single point with band energies, 4 runs (72 atoms): from 16 s (36 k-points, bands at 4 k-points) to 73 s (18 k-points, bands at 60 k-points) on 16 vCPUs, summing to 3.2 min.", "Our DFT code, HSE06 single point with band energies (72 atoms, 12 k-points, bands at 3 k-points): 5.2 min on 32 vCPUs (Intel Xeon).", "Our DFT code, r²SCAN DFPT Γ-point phonons, permittivity and Born charges with their ground state (72 atoms, 24 k-points, further k-points of its own for the field's response): 7.3 min on 16 vCPUs (Intel Xeon).", "pydefect, finite-size charge corrections, 18 runs: 2 to 4 s each on 4 vCPUs (AMD EPYC), summing to 54 s.", "Our DFT code, r²SCAN+rVV10 relaxation of a supercell's atoms, to compare its spins, 4 runs (143 atoms, 1 k-point): from 1.8 min (3 steps) to 11 min (spin-polarised, 8 steps) on 4 vCPUs (Intel Xeon), summing to 25 min.", "Our DFT code, HSE06 single point of a supercell, to compare its spins, 2 runs (143 atoms, 1 k-point): 3.7 min and 9.8 min (spin-polarised) on 4 vCPUs (Intel Xeon).", "Its runs, timed or not, include those on the perfect crystal, and the semilocal search for the defect's structures."]}}